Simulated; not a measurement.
{"formula": "C40H16Br2N8O2", "space_group": "C2", "property": "refractive index and optical absorption", "method": {"name": "r²SCAN+rVV10 by independent particles, moved to HSE06's gap, without excitons, local fields, phonons or spin–orbit coupling", "program": "dft", "known_error": "In our tests on three crystals of molecules or rare-gas atoms the refractive index was 6 to 9% too high, partly because their relaxed cells are denser than the measured ones."}, "notes": ["Local fields, which are strong in a molecule or a molecular ion, would lower the index most along its bonds, and can halve the birefringence, though they hardly changed a carbonate's.", "The onsets rest on HSE06's gap, which is too narrow in such crystals, and leave out excitons, which lower a real edge and so take back much of that error, or reverse it. In our two tests, that gap lay 0.3 and 0.4 eV above the measured edge of absorption."], "caution": "Some of these results are doubtful; see the notes after them.", "structure": {"cell": {"a": 26.279, "b": 7.173, "c": 8.774, "beta": 100.85}, "sites": [["C", "4c", 0.0285, 0, 0.0074], ["C", "4c", 0.0417, 0.8378, 0.2622], ["C", "4c", 0.0509, 0.0845, 0.8934], ["C", "4c", 0.0615, 0.9215, 0.1389], ["C", "4c", 0.0739, 0.7793, 0.3949], ["C", "4c", 0.0873, 0.2886, 0.4325], ["C", "4c", 0.0904, 0.4132, 0.1767], ["C", "4c", 0.0929, 0.5453, 0.9235], ["C", "4c", 0.1051, 0.0782, 0.8996], ["C", "4c", 0.116, 0.3448, 0.3188], ["C", "4c", 0.1165, 0.9295, 0.1511], ["C", "4c", 0.1192, 0.4793, 0.0701], ["C", "4c", 0.1279, 0.7985, 0.4077], ["C", "4c", 0.1371, 0.0032, 0.026], ["C", "4c", 0.1494, 0.8674, 0.2885], ["C", "4c", 0.1707, 0.3381, 0.3549], ["C", "4c", 0.1739, 0.4772, 0.1076], ["C", "4c", 0.1959, 0.2659, 0.5007], ["C", "4c", 0.1993, 0.4046, 0.2487], ["C", "4c", 0.204, 0.5516, 0.0036], ["H", "4c", 0.0003, 0.821, 0.2522], ["H", "4c", 0.0373, 0.2093, 0.6948], ["H", "4c", 0.0485, 0.414, 0.1505], ["H", "4c", 0.0585, 0.7192, 0.4901], ["H", "4c", 0.121, 0.1382, 0.8051], ["H", "4c", 0.1787, 0.0041, 0.0329], ["H", "4c", 0.1911, 0.8761, 0.2978], ["H", "4c", 0.2411, 0.4035, 0.2761], ["O", "4c", 0.0193, 0.1765, 0.7794], ["N", "4c", 0.0655, 0.2484, 0.5299], ["N", "4c", 0.0709, 0.594, 0.8035], ["N", "4c", 0.2154, 0.2069, 0.6201], ["N", "4c", 0.2292, 0.6146, 0.9217], ["Br", "4c", 0.1704, 0.7211, 0.5961]], "relaxed_in": "r²SCAN+rVV10", "starting_structure": "a measured one from the Crystallography Open Database"}, "values": {"refractive_index_at_long_wavelengths": 1.93, "electronic_permittivity": 3.76, "refractive_index_at_589_nm": 1.96, "refractive_index_at_589_nm_by_polarisation": {"along b": 1.51, "at 8° from a": 2.08, "nearly perpendicular to the ab plane": 2.28}, "birefringence_at_long_wavelengths": 0.407, "birefringence_at_589_nm": 0.77, "abbe_number": null, "onset_of_direct_absorption_at_1_per_μm_eV": 1.69, "onset_above_band_gap_eV": 0.09, "onset_of_direct_absorption_at_10_per_μm_eV": 2.74, "direct_absorption_at_589_nm_per_μm": 4.3, "efficiency_of_an_ideal_solar_cell_0.5_μm_thick_by_direct_absorption_percent": 19.4}, "ground_state": {"method": "r²SCAN+rVV10", "program": "dft", "energy_above_hull_meV_per_atom": 369, "magnetic_order": "none"}, "notes_on_the_results": {"notes": ["Every transition is moved up by 0.62 eV, which makes the least direct gap 1.60 eV, as in HSE06. That is also its band gap.", "The transition across r²SCAN+rVV10's least direct gap, at Γ, is forbidden or nearly so: its Kane energy 2|p|²/m is under 0.01 eV. The first transition at that point whose mean Kane energy is 1 eV or more lies 2.50 eV higher.", "Some polarisation reaches 1 per μm at 1.61 eV, but from 2.23 to 2.59 eV none does, and only at 2.63 eV do they all. The first polarisation lies along b and the last nearly perpendicular to the ab plane, 90° apart. In between, the strongest absorption falls back to 0.00 per μm, at 2.39 eV.", "Up to 9 eV, the mean ε₂, smoothed by 0.1 eV, has 6 peaks, of which the lowest in energy and the most prominent are 0.45 at 2.1 eV, 2.0 at 3.5 eV, 7.8 at 4.5 eV and 4.8 at 5.0 eV.", "Light of 589 nm lies above the direct gap, so the index there is the real part of a complex one, which we haven't tested and which can change fast with the wavelength. The mean index rises by 0.1378 from 656 to 486 nm, for an Abbe number of 6.9, which doesn't count, since the crystal absorbs at or near those wavelengths.", "The mean indices, the absorption, its onsets and the efficiency are from n and k averaged over the three principal polarisations, whose permittivities are the eigenvalues of the complex tensor. The electronic permittivity is the mean of those eigenvalues in the static limit, and so needn't be the mean index squared. At 589 nm the three polarisations have indices of 1.51, 2.08 and 2.28, and coefficients 4πk/λ of 11, 1.5 and 0.60 per μm. The onsets that are given for single polarisations are for linear ones, which needn't be these. Where the polarisations differ much, a real film or powder can be far from their mean, depending on its grains' size and orientation.", "Sunlight (AM1.5G) offers 25.5 mA/cm² above the band gap of 1.60 eV, of which a film 500 nm thick on a mirror, with no reflection at its front, absorbs 16.3. With only the radiative loss of a perfect absorber with that gap, a film's efficiency would be 19.4%.", "A weaker band lies below the main absorption, and the onset at 1 per μm may be either's.", "The remaining notes are on the crystal's structure and ground state.", "In our tests on crystals of molecules, so narrow a gap in r²SCAN+rVV10 was typically 25 to 40% narrower than HSE06's, which may itself be too narrow."]}, "run_times": {"this_property": ["HSE06 single point with band energies (68 atoms, 15 k-points, bands at 5 k-points): 1.8 min on 32 vCPUs (Intel Xeon).", "r²SCAN+rVV10 single point with independent-particle optics (68 atoms, 48 k-points, 304 bands, k·p interpolation between the k-points): 3.5 min on 16 vCPUs (Intel Xeon).", "r²SCAN+rVV10 single point with independent-particle optics (68 atoms, 48 k-points, 1 k-point for the optics, 84 empty bands): 83 s on 16 vCPUs (AMD EPYC).", "Together these used 2.2 vCPU-hours."]}}